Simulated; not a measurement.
{"title": "A matched pair for the selective deposition of HfO₂: HfCl₄, with HCOOH as the inhibitor, on Cu(111) and on SiO₂", "precursor": "HfCl₄ [hafnium tetrachloride]", "inhibitor": "HCOOH [formic acid]", "co-reactant": "H₂O [water]", "series": ["Selective deposition: HfCl₄ [hafnium tetrachloride], after each inhibitor, on two surfaces. The first is bare Cu(111), and the second is amorphous SiO₂ with 4.1 OH per nm²"], "method": "Plane-wave PAW DFT, on periodic slabs. Learned potentials quenched any glass and proposed the poses and paths, and r²SCAN+rVV10 refined the lowest, so it gives the structures, bond lengths and charges. The other functionals' energies are single points on those structures, with hybrids only where the slab has a gap. A lower pose or path may exist, and only a few sorts of first reaction were searched. On a layer those were up to three sorts at what is left of the surface, and one attack on the inhibitor.", "known_errors": "Such calculations failed our test of whether they predict a measured selectivity. A kinetic rule, which we fixed beforehand, turned their energies into a call of growth on one surface, on the other, or with no selectivity. It was right for 22 of 50 published cases (44%), where always saying “no selectivity” is right for 25. Of the 25 selective cases it got 6 and had 3 backwards, and it called 9 of the other 25 selective. Where all the functionals agreed it was right for 19 of 38. On 24 further cases it got 11, as does that same guess. This tests the slabs, the energies and that rule together, and says nothing of any one energy's accuracy. The simpler comparisons of rates that are given here weren't tested themselves, and neither they nor the methods' agreement should be read as a forecast of whether or where a film grows. Each surface is one small, ideal patch, which is taken to stay as it is. A rate is that of the most reactive site that was found, however scarce, so a face with few such sites can seem as reactive as one with many. Steps, grain boundaries, dirt, later reactions, the precursor's decomposition in the gas and the growth of nuclei are left out, so a ratio of first steps' rates isn't a film's selectivity. This method's transition states missed our check against measurements: r²SCAN+rVV10 put 18 of 19, mostly of small molecules on silicon and metals, lower against the gas than experiments do, and was off by 0.38 eV on average (76% of their mean size, or 3.7 decades in a rate at 250 °C), and rev-vdW-DF2 by 0.30 eV (59%). A second check judged r²SCAN+rVV10's mean errors by pass marks that we fixed beforehand. Its measurements are mostly of small molecules, and its desorptions mostly of weakly bound ones, near 200 K. The 55 free-energy barriers to desorption from metals were 22% off, mostly too high, which passes, but is no better than guessing one value for all (rev-vdW-DF2 was 30% off, mostly too low, and misses). Without Au and Ag r²SCAN+rVV10's error is 32%, which would miss. The 31 on bare oxides and graphite were 18% off, which passes (rev-vdW-DF2 was 29% off, and misses). The 20 prefactors of desorption were 1.5 decades off, mostly too high, which only just passes, but is no better than guessing one value for all. The 16 free-energy barriers to a first reaction on metals were 26% off, mostly too low, which misses (rev-vdW-DF2 was 26% off, mostly too low, and misses). The 14 free-energy barriers to a layer's decomposition on metals were 51% off, mostly too high, which misses, and is no better than guessing one value for all (rev-vdW-DF2 was 50% off, and misses). The worst was four times too high, in a perfect layer that left its fragments no free site, and 3 more layers gave no value. The 10 chances that a precursor reacts at a collision were 4.2 decades off, too high in 8, which misses, and is no better than guessing one value for all (rev-vdW-DF2 was 4.0 decades off, too high in 8, and misses). About half of those references are our estimates from the dose that saturates a face, whereas the calculation is for its best site. The 12 chances that H₂ or CH₄ reacts at a collision with a metal were 1.6 decades off, too high in 12, which passes (rev-vdW-DF2 was 1.0 decades off, too high in 10, and passes). The 43 full layers' densities were 27% off, which misses. On metals the outcome was right for 42 of 43 molecules that react on heating, and 18 of 27 that leave whole, which misses. Another 5 of its slowest cases hadn't ended. No rate was checked for a precursor of Mo, Ru or Hf, on a native oxide, or for any precursor on a layer. The SiO₂ slab isn't in its lowest form. The values here count from the slab as it was prepared, unless they say otherwise.", "definitions": "Energies are electronic ones, in eV, with no zero-point term. A binding energy, a top and a reaction energy count from the surface and the molecule apart, and are negative where they lie lower. A reaction's top is its highest saddle, or what stands in for one, and its products may lie higher still. Its barrier is that top above the whole molecule's bound state, as it's given. No barrier was searched between that state and the gas or a path's start, so the desorption barrier is taken as the binding's size. A reaction's values are those of the site where its path was followed, and its product may lie lower at another. A table of the fastest reaction's rates takes each method's own fastest at each temperature. But on a layer each reaction's way in from the gas was followed too, and gives the top where it's the harder step. A layer's loss counts from the intact layer, with any co-reactant apart. It's that of one of the better-held molecules, so a weaker one may go sooner, and the last ones later. A method that has no value for it is given r²SCAN+rVV10's in the fates. Those and the uptakes are a freshly dosed layer's, before any co-reactant. A star marks what is bound to the surface, and ·H a molecule or ligand that has taken up a hydrogen.", "rates": {"about": "Rates are by transition-state theory, from each named method's energies on r²SCAN+rVV10's structures, with a value for each temperature. The spread is the range of the methods' logarithms. rev-vdW-DF2 and optB88-vdW are close kin, so their agreement shows little. Gases are ideal, with their translation, rigid rotation, symmetry number and spin. Calculated vibrations are r²SCAN+rVV10's harmonic ones, of the whole molecule and of the surface's light atoms that it engages. A small imaginary one counts as real, and any under 50 cm⁻¹ is raised to that. Vibrations from the clean face are r²SCAN+rVV10's harmonic ones for the same sort of state without the inhibitor, so they leave out any entropy that crowding takes. Estimated vibrations come from a rule of ours, which turns a gas's rigid motions into soft vibrations and is fitted to calculated ones, so their prefactors are only typical ones. On 919 calculated states, most of them outside that fit, it misses the free energy's thermal part by 12% on average (about 13-fold in a rate at 280 °C), and by far more with bulky ligands, so it's shifted to match a like calculated state where there is one. Every site is taken to cover 0.2 nm², to match the calculated one, to ignore its neighbours and to trap each molecule that strikes it while it's empty. Desorption follows from that by detailed balance. “At once” marks a constant over kT/h, about 10¹³ s⁻¹, where this theory fails and no spread is given. A reaction's rate is how fast an unreacted site is converted for good, if that were its only reaction. A product can fall back until its by-product leaves, or until a further step uses it up, which is assumed to take a second. Only the time that a site spends unreacted is counted, so a rate can exceed that step's. A layer's group that leaves as a molecule counts as lost only once it's in the gas. An H atom that splits off an arriving molecule on a metal is assumed not to return. The rate includes the wait for a molecule, so it can't exceed the collisions, and methods that all reach that limit may still differ on the barrier. Tunnelling, other conformers and a weakly bound molecule's free gliding are left out, so the spread isn't the whole error. These are single steps on an ideal face, and not rates of growth.", "celsius": [150, 250, 350], "pressures_Pa": {"precursor": 10, "inhibitor": 100, "co-reactant": 100}}, "surfaces": {"Cu(111)": {"is": "bare Cu(111)", "work_function_eV": {"r²SCAN+rVV10": 4.93}}, "SiO₂": {"is": "amorphous SiO₂ with 4.1 OH per nm²", "note": "This is one patch of 1.5 nm² of one glass, whose sites differ from each other and from other patches'. It has strained small rings, and hollows about 5 Å deep.", "slab's_band_edges_from_the_vacuum_eV": {"r²SCAN+rVV10": {"highest_filled": -8.15, "lowest_empty": -1.93}, "HSE06-D3(BJ)": {"highest_filled": -9.09, "lowest_empty": -1.75}}}}, "precursor_on_the_clean_surfaces": {"Cu(111)": {"cell": "0.88 nm², 64 atoms before the gas, 4×4 k-points and 510 eV", "whole_molecule": {"held_by": "4 bonds between its Hf and the face's Cu and 3 bonds between its Cl and the face's Cu", "shortest_distances_Å": {"its Hf to the face's Cu": 2.51, "its Cl to the face's Cu": 2.43}, "its_most_stretched_bond": "Hf–Cl, by 8%", "bader_charge_of_the_bound_molecule_e": -0.3, "binding_energy_eV": {"r²SCAN+rVV10": -1.24, "rev-vdW-DF2": -0.72, "optB88-vdW": -0.78, "spread": "0.52 eV (42%)"}, "vibrations": "calculated", "desorption": {"log10_prefactor_per_second_at_250_C": 16.5, "log10_rate_constant_per_second": {"r²SCAN+rVV10": [3.0, 5.6, 7.4], "rev-vdW-DF2": [9.2, 10.6, 11.6], "optB88-vdW": [8.5, 10.1, 11.1], "spread": [6.2, 5.0, 4.2]}}}, "fastest_reaction_by_r²SCAN+rVV10_at_250_C": {"equation": "HfCl₄ → HfCl₃* + Cl*", "doubts": ["Some of these results are doubtful; see the notes after them."], "sort": "scission of its Hf–Cl bond", "lengths_at_its_top_Å": {"Hf–Cl, parting": 2.95}, "bader_charge_of_the_gas's_atoms_at_its_end_e": -0.21, "reaction_energy_eV": {"r²SCAN+rVV10": -1.19, "rev-vdW-DF2": -0.71, "optB88-vdW": -0.77, "spread": "0.48 eV (40%)"}, "vibrations": "calculated", "log10_prefactor_per_second_at_250_C": 12.8, "notes_on_the_results": {"doubts": ["By r²SCAN+rVV10 at 250 °C its product mostly falls back, so its rate rests on the assumed further step, and would be higher if that is quicker, as when its parts move apart on the metal or one of them desorbs."]}}}, "SiO₂": {"cell": "1.45 nm², 101 atoms before the gas, 1×1 k-points and 540 eV", "whole_molecule": {"held_by": "2 bonds between its Hf and the face's O and 2 hydrogen bonds between its Cl and the face's H", "shortest_distances_Å": {"its Hf to the face's O": 2.32, "its Cl to the face's H": 2.36}, "its_most_stretched_bond": "Hf–Cl, by 6%", "bader_charge_of_the_bound_molecule_e": -0.04, "binding_energy_eV": {"r²SCAN+rVV10": -1.32, "rev-vdW-DF2": -1.03, "optB88-vdW": -1.28, "HSE06-D3(BJ)": -1.36, "ωB97M-V": -1.44, "spread": "0.41 eV (31%)"}, "vibrations": "calculated", "desorption": {"log10_prefactor_per_second_at_250_C": 17.4, "log10_rate_constant_per_second": {"r²SCAN+rVV10": [3.0, 5.7, 7.6], "rev-vdW-DF2": [6.4, 8.5, 9.9], "optB88-vdW": [3.5, 6.2, 8.0], "HSE06-D3(BJ)": [2.5, 5.4, 7.3], "ωB97M-V": [1.6, 4.6, 6.7], "spread": [4.8, 3.9, 3.2]}}}, "fastest_reaction_by_r²SCAN+rVV10_at_250_C": {"equation": "O–H* + HfCl₄ → O–HfCl₃* + HCl", "sort": "exchange of its Cl with the face's O–H", "lengths_at_its_top_Å": {"O–H, parting": 1.39, "H–Cl, forming": 1.43, "Hf–O, forming": 2.1}, "reaction_energy_with_the_by_product_in_the_gas_eV": {"r²SCAN+rVV10": -0.56, "rev-vdW-DF2": -0.43, "optB88-vdW": -0.59, "HSE06-D3(BJ)": -0.66, "ωB97M-V": -0.67, "spread": "0.24 eV (43%)"}, "desorption_barrier_of_the_by_product_eV": {"r²SCAN+rVV10": 0.5, "rev-vdW-DF2": 0.4, "optB88-vdW": 0.49, "HSE06-D3(BJ)": 0.43, "ωB97M-V": 0.49, "spread": "0.10 eV (20%)"}, "vibrations": "calculated", "log10_prefactor_per_second_at_250_C": 12.5}}}, "inhibitor_on_the_clean_surfaces": {"Cu(111)": {"cell": "0.88 nm², 64 atoms before the gas, 4×4 k-points and 540 eV", "whole_molecule": {"held_by": "1 bond between its O and the face's Cu", "shortest_distances_Å": {"its O to the face's Cu": 2.12}, "bader_charge_of_the_bound_molecule_e": -0.05, "binding_energy_eV": {"r²SCAN+rVV10": -0.6, "rev-vdW-DF2": -0.4, "optB88-vdW": -0.45, "spread": "0.20 eV (33%)"}, "vibrations": "calculated", "desorption": {"log10_prefactor_per_second_at_250_C": 16.0, "log10_rate_constant_per_second": {"r²SCAN+rVV10": [9.8, 11.0, 11.8], "rev-vdW-DF2": [12.1, 12.8, "at once"], "optB88-vdW": [11.5, 12.4, 13.0], "spread": [2.3, 1.8, null]}}}, "fastest_reaction_by_r²SCAN+rVV10_at_250_C": {"equation": "HCOOH → O₂CH* + H*, by O–H scission", "doubts": ["Some of these results are doubtful; see the notes after them."], "sort": "scission of its O–H bond", "lengths_at_its_top_Å": {"O–H, parting": 1.49}, "bader_charge_of_the_gas's_atoms_at_its_end_e": -0.96, "reaction_energy_eV": {"r²SCAN+rVV10": -1.17, "rev-vdW-DF2": -0.73, "optB88-vdW": -0.78, "spread": "0.44 eV (38%)"}, "vibrations": "calculated", "log10_prefactor_per_second_at_250_C": 12.9, "notes_on_the_results": {"doubts": ["By r²SCAN+rVV10 at 250 °C its H could return within a second, so its rate holds only if that H is carried off."]}}, "other_reactions": [{"equation": "HCOOH → CHO₂* + H*, by C–H scission", "r²SCAN+rVV10": {"reaction_energy_eV": -0.38}}]}, "SiO₂": {"cell": "1.45 nm², 101 atoms before the gas, 1×1 k-points and 540 eV", "whole_molecule": {"held_by": "2 hydrogen bonds between its O and the face's H and 1 hydrogen bond between its H and the face's O", "shortest_distances_Å": {"its O to the face's H": 1.73, "its H to the face's O": 1.77}, "bader_charge_of_the_bound_molecule_e": 0.01, "binding_energy_eV": {"r²SCAN+rVV10": -0.91, "rev-vdW-DF2": -0.85, "optB88-vdW": -0.94, "HSE06-D3(BJ)": -0.9, "ωB97M-V": -0.86, "spread": "0.09 eV (10%)"}, "vibrations": "calculated", "desorption": {"log10_prefactor_per_second_at_250_C": 17.3, "log10_rate_constant_per_second": {"r²SCAN+rVV10": [7.7, 9.5, 10.8], "rev-vdW-DF2": [8.5, 10.2, 11.3], "optB88-vdW": [7.4, 9.3, 10.6], "HSE06-D3(BJ)": [7.8, 9.7, 10.9], "ωB97M-V": [8.3, 10.0, 11.2], "spread": [1.1, 0.9, 0.7]}}}, "fastest_reaction_by_r²SCAN+rVV10_at_250_C": {"equation": "OH* + HCOOH → O₂CH* + H₂O", "doubts": ["Some of these results are doubtful; see the notes after them."], "sort": "condensation of its O–H with the face's O–H group", "lengths_at_its_top_Å": {"O–H, parting": 2.95, "Si–O, parting": 2.04, "H–O, forming": 0.96, "Si–O, forming": 1.71}, "reaction_energy_with_the_by_product_in_the_gas_eV": {"r²SCAN+rVV10": 0.1, "rev-vdW-DF2": 0.12, "optB88-vdW": 0.08, "HSE06-D3(BJ)": 0.09, "ωB97M-V": 0.07, "spread": "0.05 eV (50%)"}, "the_same_with_the_product_settled_to_a_lower_form_which_the_rates_do_not_use_eV": {"r²SCAN+rVV10": -0.04, "rev-vdW-DF2": -0.03, "optB88-vdW": -0.08, "HSE06-D3(BJ)": -0.06, "ωB97M-V": -0.05, "spread": "0.05 eV"}, "desorption_barrier_of_the_by_product_eV": {"r²SCAN+rVV10": 0.57, "rev-vdW-DF2": 0.52, "optB88-vdW": 0.57, "HSE06-D3(BJ)": 0.54, "ωB97M-V": 0.49, "spread": "0.08 eV (14%)"}, "vibrations": "calculated and estimated", "log10_prefactor_per_second_at_250_C": 11.9, "notes_on_the_results": {"doubts": ["A stretch of its way has no located saddle, and a higher one may lie there.", "Its top has no imaginary vibration among the atoms that were moved, so it's very flat, or needs more of the face to move."]}}, "other_reactions": [{"equation": "HCOOH → O₂CH* + H*, by O–H scission, opening one of the face's Si–O bonds", "doubts": ["Some of these results are doubtful; see the notes after them."], "r²SCAN+rVV10": {"reaction_energy_eV": -1.07}, "notes_on_the_results": {"doubts": ["A path with a saddle 0.11 eV lower was passed over, for its poorer product or its other stages.", "Its reaction energy is that of a lower form of the product, to which no way was calculated."]}}]}}, "inhibitor_layers": {"Cu(111)": {"form": "a layer of CHO₂ from HCOOH, held by O–Cu bonds (HCOOH → CHO₂* + ½ H₂)", "molecules_in_the_cell": 10, "molecules_per_nm2": 6.7, "height_Å": 3.6, "bonds_to_the_face": {"O–Cu": {"for_each_molecule": 2.6, "mean_Å": 2.06}}, "share_of_the_face_hidden_from_above": 0.92, "widest_opening_from_above_Å": 0.9, "widest_opening_with_one_missing_Å": 3.0, "energy_of_adding_the_first_eV": {"r²SCAN+rVV10": -0.81, "rev-vdW-DF2": -0.52, "optB88-vdW": -0.62, "spread": "0.29 eV (36%)"}, "loss_by_heat": {"equation": "CHO₂* → H* + CO₂", "doubts": ["Some of these results are doubtful; see the notes after them."], "reaction_energy_with_the_by_product_in_the_gas_eV": {"r²SCAN+rVV10": 0.66, "rev-vdW-DF2": 0.36, "optB88-vdW": 0.49, "spread": "0.30 eV (45%)"}, "vibrations": "calculated", "log10_rate_per_molecule_per_second": {"r²SCAN+rVV10": [3.9, 5.8, 7.1], "rev-vdW-DF2": [5.1, 6.8, 7.9], "optB88-vdW": [4.6, 6.3, 7.5], "spread": [1.2, 1.0, 0.8]}, "notes_on_the_results": {"doubts": ["A stretch of its way has no located saddle, and a higher one may lie there."]}}, "loss_by_H₂O": {"equation": "CHO₂* + H₂O → HCOOH + OH*", "doubts": ["Some of these results are doubtful; see the notes after them."], "reaction_energy_with_the_by_product_in_the_gas_eV": {"r²SCAN+rVV10": 0.32, "rev-vdW-DF2": 0.16, "optB88-vdW": 0.21, "spread": "0.16 eV (50%)"}, "vibrations": "calculated", "log10_rate_per_molecule_per_second": {"r²SCAN+rVV10": [2.9, 3.4, 3.4], "rev-vdW-DF2": [3.9, 3.6, 3.3], "optB88-vdW": [3.9, 3.8, 3.5], "spread": [1.0, 0.4, 0.2]}, "notes_on_the_results": {"doubts": ["This is of H₂O's binding. The face has rearranged under the bound molecule, in that 4 of its Cu–O bonds parted. The binding includes that, and no barrier to it was searched for."]}}}, "SiO₂": {"form": "a layer of CHO₂ from HCOOH, held by O–Si bonds, in place of some of the face's OH (HCOOH + OH* → CHO₂* + H₂O)", "molecules_in_the_cell": 6, "molecules_per_nm2": 4.1, "height_Å": 1.2, "bonds_to_the_face": {"O–Si": {"for_each_molecule": 1.0, "mean_Å": 1.65}}, "share_of_the_face_hidden_from_above": 0.53, "widest_opening_from_above_Å": 4.7, "widest_opening_with_one_missing_Å": 4.8, "energy_of_adding_the_first_eV": {"r²SCAN+rVV10": -0.04, "rev-vdW-DF2": -0.04, "optB88-vdW": -0.08, "HSE06-D3(BJ)": -0.06, "ωB97M-V": -0.05, "spread": "0.04 eV"}, "notes_on_the_results": {"doubts": ["At 200 °C, with the inhibitor at 100 Pa and what it gives off at 0.1 Pa, this layer's free energy is about 0.8 eV a cell above that of a layer of 2 molecules, by r²SCAN+rVV10 and a lone molecule's thermal terms. So it would fill only with more of the inhibitor, or less of that gas."]}}}, "precursor_on_a_full_layer": {"Cu(111)": {"note": "These take the layer as given, though r²SCAN+rVV10 doesn't show it to stay at 150 or 250 or 350 °C.", "cell": "1.48 nm², with 148 atoms in the slab and its layer, 2×2 k-points and a cutoff of 540 eV", "doubts": ["Some of these results are doubtful; see the notes after them."], "not_searched": ["The products of scission of its Hf–Cl bond didn't keep their bonds as DFT relaxed them."], "whole_molecule": {"held_by": "bonding of its Hf to an inhibitor's O and bonding of its Cl to the face's Cu", "shortest_distances_Å": {"its Cl to the face's Cu": 2.34, "its Hf to an inhibitor's O": 2.12}, "height_of_its_Hf_above_the_undisturbed_layer's_highest_heavy_atom_Å": 1.7, "bader_charge_of_the_bound_molecule_e": 0.01, "binding_energy_eV": {"r²SCAN+rVV10": -1.77, "rev-vdW-DF2": -1.46, "optB88-vdW": -1.7, "spread": "0.31 eV (18%)"}, "vibrations": "estimated", "desorption": {"log10_prefactor_per_second_at_250_C": 16.8, "log10_rate_constant_per_second": {"r²SCAN+rVV10": [-3.5, 0.4, 3.0], "rev-vdW-DF2": [0.2, 3.4, 5.5], "optB88-vdW": [-2.6, 1.1, 3.6], "spread": [3.7, 3.0, 2.5]}}}, "fastest_reaction_by_r²SCAN+rVV10_at_250_C": {"equation": "[CHO₂]* + HfCl₄ → Cl* + [CHO₂]HfCl₃*, where the inhibitor's group is in square brackets", "sort": "an attack at the O that anchors the inhibitor, with a ligand going to the face's Cu", "lengths_at_its_top_Å": {"Hf–Cl, parting": 3.15, "Hf–O, forming": 3.58}, "reaction_energy_eV": {"r²SCAN+rVV10": -2.23, "rev-vdW-DF2": -1.89, "optB88-vdW": -2.09, "spread": "0.34 eV (15%)"}, "vibrations": "estimated", "log10_prefactor_per_second_at_250_C": 13.1}, "notes_on_the_results": {"doubts": ["The search moved inhibitors by up to 2.6 Å across the face, and the energies include that. No barrier to those moves was calculated, so the layer may block more than this shows."]}}, "SiO₂": {"cell": "1.45 nm², with 113 atoms in the slab and its layer, 1×1 k-points and a cutoff of 540 eV", "not_searched": ["The layer leaves no site for exchange of its Cl with the face's O–H."], "whole_molecule": {"held_by": "bonding of its Hf to an inhibitor's O", "shortest_distances_Å": {"its Hf to an inhibitor's O": 2.33}, "height_of_its_Hf_above_the_undisturbed_layer's_highest_heavy_atom_Å": -0.1, "bader_charge_of_the_bound_molecule_e": -0.05, "binding_energy_eV": {"r²SCAN+rVV10": -1.29, "rev-vdW-DF2": -1.01, "optB88-vdW": -1.27, "HSE06-D3(BJ)": -1.29, "ωB97M-V": -1.39, "spread": "0.38 eV (29%)"}, "vibrations": "estimated", "desorption": {"log10_prefactor_per_second_at_250_C": 18.0, "log10_rate_constant_per_second": {"r²SCAN+rVV10": [2.5, 5.5, 7.5], "rev-vdW-DF2": [5.9, 8.2, 9.7], "optB88-vdW": [2.8, 5.7, 7.7], "HSE06-D3(BJ)": [2.6, 5.5, 7.5], "ωB97M-V": [1.4, 4.6, 6.7], "spread": [4.5, 3.6, 3.0]}}}}}, "precursor_on_a_layer_with_one_molecule_missing": {"Cu(111)": {"note": "These take the layer as given, though r²SCAN+rVV10 doesn't show it to stay at 150 or 250 or 350 °C.", "cell": "1.48 nm², with 144 atoms in the slab and its layer, 2×2 k-points and a cutoff of 540 eV", "whole_molecule": {"held_by": "bonding of its Hf to an inhibitor's O and bonding of its Cl to the face's Cu", "shortest_distances_Å": {"its Cl to the face's Cu": 2.37, "its Hf to an inhibitor's O": 2.12}, "height_of_its_Hf_above_the_undisturbed_layer's_highest_heavy_atom_Å": 1.3, "bader_charge_of_the_bound_molecule_e": 0.01, "binding_energy_eV": {"r²SCAN+rVV10": -2.21, "rev-vdW-DF2": -1.85, "optB88-vdW": -2.09, "spread": "0.36 eV (16%)"}, "vibrations": "estimated", "desorption": {"log10_prefactor_per_second_at_250_C": 16.8, "log10_rate_constant_per_second": {"r²SCAN+rVV10": [-8.7, -3.8, -0.5], "rev-vdW-DF2": [-4.5, -0.4, 2.4], "optB88-vdW": [-7.3, -2.7, 0.5], "spread": [4.2, 3.4, 2.9]}}}, "reactions": "No further reaction was searched, since in the learned potential the precursor reacts freely with the face itself. The products of scission of its Hf–Cl bond didn't keep their bonds as DFT relaxed them."}, "SiO₂": {"cell": "1.45 nm², with 111 atoms in the slab and its layer, 1×1 k-points and a cutoff of 540 eV", "whole_molecule": {"held_by": "bonding of its Hf to an inhibitor's O and hydrogen bonding of its Cl to the face's H", "shortest_distances_Å": {"its Cl to the face's H": 2.12, "its Hf to an inhibitor's O": 2.24}, "height_of_its_Hf_above_the_undisturbed_layer's_highest_heavy_atom_Å": 1.2, "bader_charge_of_the_bound_molecule_e": -0.04, "binding_energy_eV": {"r²SCAN+rVV10": -1.19, "rev-vdW-DF2": -0.89, "optB88-vdW": -1.05, "HSE06-D3(BJ)": -1.07, "ωB97M-V": -1.25, "spread": "0.36 eV (30%)"}, "vibrations": "estimated", "desorption": {"log10_prefactor_per_second_at_250_C": 17.8, "log10_rate_constant_per_second": {"r²SCAN+rVV10": [3.6, 6.3, 8.1], "rev-vdW-DF2": [7.1, 9.2, 10.5], "optB88-vdW": [5.2, 7.7, 9.3], "HSE06-D3(BJ)": [4.9, 7.4, 9.1], "ωB97M-V": [2.9, 5.7, 7.6], "spread": [4.2, 3.5, 2.9]}}}, "fastest_reaction_by_r²SCAN+rVV10_at_250_C": {"equation": "O–H* + HfCl₄ → O–HfCl₃* + HCl", "sort": "exchange of its Cl with the face's O–H", "lengths_at_its_top_Å": {"O–H, parting": 1.46, "H–Cl, forming": 1.41, "Hf–O, forming": 2.15}, "reaction_energy_with_the_by_product_in_the_gas_eV": {"r²SCAN+rVV10": -0.48, "rev-vdW-DF2": -0.21, "optB88-vdW": -0.4, "HSE06-D3(BJ)": -0.34, "ωB97M-V": -0.61, "spread": "0.40 eV (83%)"}, "desorption_barrier_of_the_by_product_eV": {"r²SCAN+rVV10": 0.45, "rev-vdW-DF2": 0.36, "optB88-vdW": 0.42, "HSE06-D3(BJ)": 0.38, "ωB97M-V": 0.39, "spread": "0.09 eV (20%)"}, "vibrations": "calculated and from the clean face and estimated", "log10_prefactor_per_second_at_250_C": 13.1}, "other_reactions": [{"equation": "[CHO₂]* + HfCl₄ → Cl* + [CHO₂]HfCl₃, where the inhibitor's group is in square brackets", "doubts": ["Some of these results are doubtful; see the notes after them."], "r²SCAN+rVV10": {"reaction_energy_with_the_by_product_in_the_gas_eV": 0.17}, "notes_on_the_results": {"doubts": ["Its saddle is so flat that the precursor's and the reacting atoms' vibrations show no unstable mode, so it may be only a shoulder."]}}]}}, "comparison": {"about": "These are calculated steps on ideal slabs, and no forecast of whether or where a film grows, even where the methods agree. A rule that we built on such steps called 22 of 50 published cases of selective deposition rightly (44%), where always saying “no selectivity” gets 25. What follows comes from the same states as the rates above. The precursor's uptake is how often an empty site gains it for at least a second. Where the bound molecule stays that long, every collision is assumed to count, less any that a calculated saddle before that state turns back. Otherwise it's the collisions times the chance of its likeliest reaction that leaves its central atom there. It has a range where a product can fall back or carry that atom off, or where the whole molecule, if it ignored its neighbours, would fill most sites but leaves within a second, as the further step that uses that state up takes a second or no time. Where r²SCAN+rVV10 has a by-product leave within that second, its calculated exit is the further step, and gives no range. By our own criterion the inhibitor stays where a lone molecule takes the layer's form within 100 s at 100 Pa, and then can't return to the gas within a second. A form that loses an H to a metal, or an acidic one to a bare metallic nitride's N or a metal's adsorbed O (whose hop to the metal is assumed), stays instead unless it's over 0.2 eV uphill in free energy, with that H adsorbed or gone as H₂ at 0.1 Pa, and always where we lack the H's energy. The layer is then taken to be complete, unless heat removes one of its molecules, or takes one over the top of a scission on a metal (other than a β hydrogen's), within a second, which may only thin it, and the precursor then has no rate. Nor has it where a form that wouldn't last crosses such a top, or loses one of two fragments other than H, sooner than it returns to the gas. Otherwise, where no form stays the surface is taken to be clean, though a few molecules may still break there, and where only another form does, whose layer wasn't calculated, the precursor has no rate. A layer is full by our own cut-off on what a further molecule gains, and a missing molecule's site is as it was before the inhibitor came. Further bonds, cross-links and reactions of a molecule's leftover ligands are left out, and only a few sorts of loss were searched. A form that has given off a by-product is assumed not to return, though on a hydroxylated oxide it might, by taking a neighbouring OH's proton.", "the_inhibitor's_fate": {"Cu(111)": {"r²SCAN+rVV10": ["thins or decomposes", "thins or decomposes", "thins or decomposes"], "rev-vdW-DF2": ["thins or decomposes", "thins or decomposes", "thins or decomposes"], "optB88-vdW": ["thins or decomposes", "thins or decomposes", "thins or decomposes"]}, "SiO₂": {"note": "These leave out its decomposition, which has no calculated rate.", "r²SCAN+rVV10": ["stays but may not fill its layer", "stays but may not fill its layer", "stays but may not fill its layer"], "rev-vdW-DF2": ["stays but may not fill its layer", "stays but may not fill its layer", "stays but may not fill its layer"], "optB88-vdW": ["stays but may not fill its layer", "stays but may not fill its layer", "stays but may not fill its layer"], "HSE06-D3(BJ)": ["stays but may not fill its layer", "stays but may not fill its layer", "stays but may not fill its layer"], "ωB97M-V": ["stays but may not fill its layer", "stays but may not fill its layer", "stays but may not fill its layer"]}}, "log10_of_the_precursor's_uptake_on_Cu(111)_over_that_on_SiO₂": {"without the inhibitor": {"r²SCAN+rVV10": ["-3.0 to 0.0", "-5.5 to 0.0", "-7.1 to 0.0"], "rev-vdW-DF2": ["-8.7 to 0.1", "-9.8 to 0.4", "-10.1 to 0.9"], "optB88-vdW": ["-8.1 to 0.0", "-9.6 to 0.0", "-10.5 to 0.0"], "spread": [5.7, 4.3, 3.4]}}, "at_250_C": {"the inhibitor": "By r²SCAN+rVV10, on Cu(111) the inhibitor thins or decomposes, and on SiO₂ it stays but may not fill its layer. On Cu(111) the layer's form lasts only if the H that it loses is carried off. On Cu(111) heat removes a better-held molecule of the layer in very roughly 10^-6 s (CHO₂* → H* + CO₂, +0.7 eV). What that leaves can differ from the calculated gap. On Cu(111) H₂O removes a better-held molecule of the layer in about 10^-3 s (CHO₂* + H₂O → HCOOH + OH*, +0.3 eV). What that leaves can differ from the calculated gap. On SiO₂ the full layer's free energy is about 0.7 eV a cell above that of 2 of its 6 molecules, with its by-product at 0.1 Pa, so it may not fill. On SiO₂ no rate is given for the layer's loss by heat or H₂O.", "without the inhibitor": "By r²SCAN+rVV10, on Cu(111) the precursor is taken up by reacting (HfCl₄ → HfCl₃* + Cl*), at about 10^-1 s⁻¹, or at about 10^4 s⁻¹ if that product, which can fall back, is used up at once. On SiO₂ the precursor is taken up by reacting (O–H* + HfCl₄ → O–HfCl₃* + HCl), at about 10^4 s⁻¹. Its calculated uptake is left undecided between the two by all 3 methods."}}, "run_times": {"about": "Measured hours of all the calculations that this pair draws on, most of which other records share. A card is a GPU.", "programs": ["dft", "dft", "PET-MAD-S 1.6.0", "dft-python", "simple-dftd3 1.7"], "r²SCAN+rVV10": {"core_hours": 823.15}, "rev-vdW-DF2": {"core_hours": 191.51}, "optB88-vdW": {"core_hours": 178.19}, "HSE06-D3(BJ)": {"core_hours": 34.55, "card_hours": 0.09}, "ωB97M-V": {"core_hours": 88.56, "card_hours": 0.16}, "searches, and other runs": {"core_hours": 505.12, "card_hours": 0.29}}}